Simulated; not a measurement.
{"material": "amorphous Be₀.₉Ti₀.₁O₀.₉₄N₀.₁ on GaN", "family": "amorphous insulators on GaN and silicon carbide", "design": {"channel": "GaN", "host": "Be", "guest": "Ti", "share": 0.1, "nitrogen": 0.1}, "what": "one cell of amorphous Be₀.₉Ti₀.₁O₀.₉₄N₀.₁", "formula": "Be64Ti7N8O66", "method": "Quenched from the melt with the learned potential PET-MAD, which also gave the vibrations, and relaxed with its cell in r²SCAN (our DFT code). The gap with vibrations is from one snapshot, so its difference from the gap at rest is noisy. A gap is at Γ. It passes over one filled level for every 20 anions, and up to as many empty ones that are spread over fewer than ten atoms. The optical permittivity is from r²SCAN in VASP.", "check_against_measurements": {"summary": "Barriers for holes were compared with 18 photoemission values from three groups, mostly of simple oxides on GaN. A change of insulator within one group's values was 0.63 eV off, against 1.03 eV for predicting no change, but among the metal oxides alone it was hardly better than predicting no change. Barriers for electrons failed the same check (1.6 eV off, no better than no change), and oxynitrides, the interface's own dipole and the other properties are unchecked.", "properties": {"barrier for holes": {"bar": "missed, with an error in a change of 0.63 eV, where 0.5 was allowed and predicting no change gives 1.03", "least_change_taken_as_resolved": "0.65 eV"}}, "failed": {"barrier for electrons": "an error in a change of 1.63 eV, against a bar of 0.50 and 1.60 for predicting no change"}}, "known_limit": "Against 12 measured cases on GaN and SiC, ten of this method's conduction edges were within about 0.8 eV, as often high as low. MgO's was about 3 eV too low, and that of an oxide of Al and Ti 1.5 eV too high. So a change in the barrier for electrons between insulators was no better than predicting none.", "caveats": ["By our own rule, a cell is partly crystallised if its cations' strongest Bragg peak is over half a perfect crystal's. Glassy ones have 0.15 to 0.4 of it, and some lie between.", "The hybrid's gaps of these glasses can miss those of real films by about 2 eV either way. Silica's is 9.9 eV against a measured 8.9 (Afanas'ev and Stesmans, 2000), and MgO's barriers on GaN are 2.3 eV for holes and 0.1 for electrons, against a measured 1.2 and 2.8 (Supardan and colleagues, 2019)."], "quench_ps": 15.3, "partly_crystallised": false, "density_g_cm3": 2.568, "optical_permittivity_zz": 3.267, "gap_ev": {"r2scan": 3.325, "hse06": 4.665, "dielectric_dependent_pbe0": 6.003, "dielectric_dependent_pbe0_with_vibrations": 5.66}, "cations": {"Be": {"anions_around": 3.547, "median_bond_angstrom": 1.616}, "Ti": {"anions_around": 5.143, "median_bond_angstrom": 1.921}}, "largest_force_left_ev_angstrom": 0.04, "structure_from_learned_potential": {"lattice_angstrom": [[11.052, 0.0, 0.0], [0.0, 11.052, 0.0], [0.0, 0.0, 11.052]], "sites_fractional": [["O", 0.6351, 0.3021, 0.4393], ["O", 0.3319, 0.5425, 0.9279], ["Be", 0.3271, 0.6507, 0.2548], ["O", 0.1841, 0.0591, 0.547], ["O", 0.2623, 0.024, 0.294], ["N", 0.7075, 0.8498, 0.9721], ["Be", 0.6556, 0.2472, 0.5756], ["Be", 0.3126, 0.034, 0.9188], ["Be", 0.7609, 0.8129, 0.2297], ["Be", 0.5504, 0.0683, 0.9192], ["Be", 0.5909, 0.6445, 0.7593], ["O", 0.4574, 0.6093, 0.2537], ["O", 0.4298, 0.4062, 0.5578], ["O", 0.4016, 0.1703, 0.1764], ["Be", 0.5778, 0.7648, 0.9706], ["Be", 0.9658, 0.9209, 0.3725], ["N", 0.3882, 0.1634, 0.4349], ["O", 0.3577, 0.3346, 0.8137], ["Be", 0.6036, 0.535, 0.9689], ["Be", 0.1666, 0.3187, 0.349], ["O", 0.0376, 0.3304, 0.9241], ["O", 0.6658, 0.9387, 0.4333], ["O", 0.1024, 0.9712, 0.0554], ["Be", 0.1315, 0.2695, 0.0249], ["Be", 0.3434, 0.7438, 0.4812], ["Ti", 0.9864, 0.2901, 0.7766], ["O", 0.5203, 0.2068, 0.6499], ["O", 0.7287, 0.9532, 0.2043], ["O", 0.4287, 0.1003, 0.8517], ["Be", 0.6593, 0.3311, 0.9536], ["Be", 0.6094, 0.9124, 0.2898], ["O", 0.9224, 0.6693, 0.6935], ["Be", 0.8337, 0.6233, 0.7948], ["O", 0.8868, 0.9624, 0.496], ["O", 0.7213, 0.5865, 0.7186], ["O", 0.2316, 0.9452, 0.8518], ["Be", 0.1375, 0.8707, 0.9529], ["O", 0.0682, 0.7265, 0.2178], ["O", 0.4936, 0.74, 0.4677], ["Ti", 0.7134, 0.8953, 0.8104], ["O", 0.2435, 0.5785, 0.1718], ["Be", 0.7158, 0.9821, 0.063], ["Ti", 0.22, 0.0859, 0.1115], ["O", 0.7847, 0.1293, 0.3523], ["Be", 0.3439, 0.2133, 0.8786], ["Be", 0.3464, 0.911, 0.2958], ["O", 0.7737, 0.3569, 0.2688], ["O", 0.5878, 0.0578, 0.0474], ["Ti", 0.2224, 0.8443, 0.7195], ["O", 0.9175, 0.5724, 0.3286], ["O", 0.4996, 0.9929, 0.6099], ["Be", 0.7356, 0.2519, 0.3537], ["Be", 0.2409, 0.3639, 0.7315], ["Be", 0.7964, 0.8531, 0.453], ["O", 0.3542, 0.981, 0.0545], ["Be", 0.5619, 0.6678, 0.3503], ["O", 0.2892, 0.8464, 0.5615], ["O", 0.1427, 0.2693, 0.6953], ["Be", 0.2011, 0.4472, 0.2216], ["Be", 0.0427, 0.1413, 0.2752], ["N", 0.2977, 0.3624, 0.3054], ["O", 0.7558, 0.2837, 0.0269], ["O", 0.0792, 0.4304, 0.3125], ["O", 0.2252, 0.7709, 0.0271], ["N", 0.4509, 0.755, 0.038], ["Be", 0.5256, 0.0804, 0.7242], ["O", 0.1701, 0.3955, 0.0855], ["Be", 0.9543, 0.9644, 0.6289], ["Be", 0.648, 0.4115, 0.3282], ["O", 0.6253, 0.5385, 0.1077], ["Be", 0.9989, 0.675, 0.9343], ["Be", 0.795, 0.7329, 0.0118], ["Be", 0.8112, 0.3578, 0.133], ["Be", 0.143, 0.6704, 0.1061], ["Ti", 0.5212, 0.3797, 0.718], ["O", 0.1181, 0.1957, 0.376], ["O", 0.3013, 0.7161, 0.7998], ["Be", 0.9812, 0.8046, 0.745], ["O", 0.8456, 0.1991, 0.8249], ["O", 0.603, 0.7972, 0.7218], ["Ti", 0.4288, 0.3253, 0.4081], ["Be", 0.9511, 0.4569, 0.2465], ["Be", 0.9314, 0.7051, 0.2514], ["O", 0.8524, 0.066, 0.0472], ["Be", 0.2305, 0.1103, 0.4237], ["Be", 0.0408, 0.4533, 0.0317], ["Be", 0.8379, 0.1337, 0.6965], ["O", 0.6362, 0.0435, 0.8115], ["Be", 0.1967, 0.5574, 0.5798], ["O", 0.7365, 0.7592, 0.5374], ["Be", 0.3337, 0.6923, 0.9467], ["O", 0.8176, 0.7013, 0.1492], ["Be", 0.5097, 0.719, 0.1645], ["Be", 0.1461, 0.7969, 0.3081], ["Be", 0.2797, 0.4889, 0.0544], ["Be", 0.3991, 0.314, 0.1884], ["Be", 0.1545, 0.9149, 0.5268], ["N", 0.6204, 0.7617, 0.2506], ["O", 0.2948, 0.7781, 0.315], ["O", 0.5247, 0.3769, 0.2624], ["Be", 0.8222, 0.049, 0.2473], ["O", 0.8292, 0.5317, 0.5378], ["Be", 0.9861, 0.0407, 0.1028], ["O", 0.6752, 0.3642, 0.6615], ["O", 0.0431, 0.7926, 0.8756], ["O", 0.8598, 0.6508, 0.9224], ["O", 0.7474, 0.1386, 0.5911], ["O", 0.4051, 0.4124, 0.0814], ["O", 0.4723, 0.5594, 0.71], ["Be", 0.1098, 0.1444, 0.6249], ["Be", 0.0337, 0.5299, 0.4026], ["Be", 0.8271, 0.1763, 0.9653], ["O", 0.8604, 0.9099, 0.7385], ["Be", 0.7988, 0.5597, 0.4066], ["Be", 0.9583, 0.5437, 0.6196], ["Be", 0.6933, 0.6298, 0.2008], ["O", 0.0703, 0.1798, 0.139], ["Be", 0.3224, 0.5784, 0.7859], ["Be", 0.3432, 0.8428, 0.0546], ["O", 0.0707, 0.5898, 0.0107], ["O", 0.6725, 0.5574, 0.3465], ["O", 0.9285, 0.4267, 0.1169], ["Be", 0.4715, 0.0483, 0.1278], ["O", 0.8673, 0.8112, 0.3336], ["Be", 0.3945, 0.0988, 0.302], ["O", 0.3056, 0.611, 0.5121], ["N", 0.5653, 0.4085, 0.891], ["O", 0.9166, 0.4262, 0.7097], ["N", 0.073, 0.872, 0.6504], ["O", 0.6002, 0.6488, 0.8983], ["O", 0.9765, 0.1195, 0.6646], ["Be", 0.5027, 0.4882, 0.1729], ["O", 0.4753, 0.9709, 0.2655], ["Be", 0.4583, 0.1158, 0.55], ["O", 0.0941, 0.8754, 0.404], ["Be", 0.4195, 0.4237, 0.9344], ["Ti", 0.5825, 0.8489, 0.555], ["N", 0.243, 0.1737, 0.9726], ["O", 0.069, 0.5445, 0.5321], ["O", 0.2373, 0.4988, 0.7001], ["O", 0.9633, 0.0241, 0.2568], ["Be", 0.7745, 0.4616, 0.6564], ["Be", 0.7938, 0.6585, 0.6104], ["Be", 0.3997, 0.5386, 0.5867], ["Be", 0.7758, 0.0583, 0.4758]]}, "structure_after_r2scan": {"lattice_angstrom": [[10.961, -0.055, -0.104], [-0.055, 11.111, -0.087], [-0.104, -0.087, 11.044]], "sites_fractional": [["O", 0.6397, 0.3047, 0.4396], ["O", 0.3308, 0.5415, 0.9293], ["Be", 0.3266, 0.6514, 0.2556], ["O", 0.1877, 0.0599, 0.5497], ["O", 0.2611, 0.0235, 0.2918], ["N", 0.708, 0.8497, 0.9717], ["Be", 0.6561, 0.2483, 0.5759], ["Be", 0.3135, 0.0342, 0.9193], ["Be", 0.7612, 0.8135, 0.2289], ["Be", 0.5501, 0.0685, 0.9204], ["Be", 0.5909, 0.6448, 0.7598], ["O", 0.4568, 0.609, 0.2531], ["O", 0.4299, 0.4064, 0.5557], ["O", 0.4023, 0.17, 0.1778], ["Be", 0.5764, 0.7651, 0.9698], ["Be", 0.9671, 0.921, 0.3732], ["N", 0.3894, 0.1635, 0.4344], ["O", 0.3557, 0.3336, 0.8139], ["Be", 0.6029, 0.5363, 0.969], ["Be", 0.166, 0.3198, 0.3507], ["O", 0.0353, 0.3294, 0.9238], ["O", 0.6671, 0.9382, 0.4329], ["O", 0.0996, 0.9703, 0.0545], ["Be", 0.1312, 0.2689, 0.0238], ["Be", 0.3445, 0.7431, 0.4846], ["Ti", 0.985, 0.2914, 0.7743], ["O", 0.5192, 0.2072, 0.651], ["O", 0.7299, 0.9528, 0.2037], ["O", 0.428, 0.1013, 0.8514], ["Be", 0.6617, 0.3336, 0.9489], ["Be", 0.609, 0.9111, 0.2884], ["O", 0.9229, 0.6703, 0.694], ["Be", 0.8342, 0.6232, 0.7932], ["O", 0.8882, 0.9639, 0.4957], ["O", 0.7198, 0.5884, 0.7161], ["O", 0.2316, 0.9428, 0.8536], ["Be", 0.1368, 0.8694, 0.9531], ["O", 0.0676, 0.7265, 0.217], ["O", 0.4943, 0.7389, 0.4679], ["Ti", 0.7145, 0.8967, 0.8122], ["O", 0.2416, 0.5777, 0.1723], ["Be", 0.7167, 0.9831, 0.0628], ["Ti", 0.2192, 0.0865, 0.11], ["O", 0.7854, 0.1308, 0.3545], ["Be", 0.3416, 0.2126, 0.8762], ["Be", 0.3461, 0.9115, 0.2957], ["O", 0.7815, 0.3587, 0.2716], ["O", 0.5879, 0.0572, 0.0488], ["Ti", 0.2242, 0.8417, 0.7201], ["O", 0.9172, 0.5732, 0.3282], ["O", 0.5017, 0.9938, 0.6091], ["Be", 0.7415, 0.2546, 0.3569], ["Be", 0.2391, 0.3646, 0.732], ["Be", 0.7975, 0.8532, 0.4526], ["O", 0.3538, 0.982, 0.0528], ["Be", 0.5627, 0.6677, 0.3496], ["O", 0.2912, 0.8464, 0.564], ["O", 0.141, 0.2696, 0.6946], ["Be", 0.1988, 0.4465, 0.2211], ["Be", 0.0455, 0.1398, 0.2761], ["N", 0.2978, 0.3631, 0.3046], ["O", 0.7546, 0.281, 0.0255], ["O", 0.077, 0.4286, 0.3133], ["O", 0.2243, 0.7709, 0.0286], ["N", 0.4504, 0.7554, 0.0382], ["Be", 0.5273, 0.0814, 0.7242], ["O", 0.1685, 0.3949, 0.085], ["Be", 0.9552, 0.9644, 0.6296], ["Be", 0.6504, 0.4125, 0.3287], ["O", 0.6237, 0.5386, 0.1078], ["Be", 0.9988, 0.6736, 0.9322], ["Be", 0.7939, 0.7319, 0.0106], ["Be", 0.8108, 0.3557, 0.132], ["Be", 0.1422, 0.6698, 0.1057], ["Ti", 0.5204, 0.3796, 0.7183], ["O", 0.1195, 0.1969, 0.3796], ["O", 0.3016, 0.7139, 0.8017], ["Be", 0.9811, 0.8046, 0.7448], ["O", 0.8441, 0.2002, 0.8222], ["O", 0.6027, 0.7976, 0.7218], ["Ti", 0.4306, 0.3247, 0.4064], ["Be", 0.9426, 0.4512, 0.2496], ["Be", 0.931, 0.7042, 0.2506], ["O", 0.852, 0.0646, 0.04], ["Be", 0.2317, 0.1113, 0.4264], ["Be", 0.0386, 0.4532, 0.0318], ["Be", 0.8378, 0.1321, 0.6958], ["O", 0.6367, 0.0445, 0.8139], ["Be", 0.1969, 0.5568, 0.5809], ["O", 0.7384, 0.7608, 0.5375], ["Be", 0.3326, 0.6912, 0.9493], ["O", 0.8162, 0.7016, 0.1478], ["Be", 0.5088, 0.7193, 0.1646], ["Be", 0.1469, 0.798, 0.3082], ["Be", 0.2786, 0.4879, 0.0549], ["Be", 0.4007, 0.3132, 0.1867], ["Be", 0.1571, 0.9162, 0.5288], ["N", 0.6211, 0.7615, 0.2521], ["O", 0.2955, 0.7788, 0.3153], ["O", 0.5262, 0.3771, 0.262], ["Be", 0.8226, 0.0471, 0.2536], ["O", 0.8277, 0.5324, 0.5373], ["Be", 0.9834, 0.0388, 0.1007], ["O", 0.6754, 0.3644, 0.6637], ["O", 0.0417, 0.791, 0.8756], ["O", 0.8585, 0.6498, 0.9218], ["O", 0.7456, 0.1386, 0.5906], ["O", 0.4039, 0.4105, 0.0806], ["O", 0.473, 0.5584, 0.7108], ["Be", 0.1106, 0.1435, 0.6265], ["Be", 0.0347, 0.5314, 0.4009], ["Be", 0.826, 0.1752, 0.9613], ["O", 0.8602, 0.9098, 0.7376], ["Be", 0.7998, 0.5618, 0.4063], ["Be", 0.9587, 0.5448, 0.6192], ["Be", 0.6927, 0.6314, 0.1993], ["O", 0.0728, 0.1793, 0.1409], ["Be", 0.3206, 0.5774, 0.7878], ["Be", 0.3436, 0.8444, 0.0528], ["O", 0.0709, 0.5878, 0.0071], ["O", 0.6724, 0.5578, 0.3462], ["O", 0.9264, 0.4283, 0.116], ["Be", 0.472, 0.0485, 0.1282], ["O", 0.8682, 0.8114, 0.3338], ["Be", 0.3937, 0.0984, 0.3015], ["O", 0.306, 0.6108, 0.5145], ["N", 0.5639, 0.4099, 0.8903], ["O", 0.9169, 0.4289, 0.7095], ["N", 0.0742, 0.8716, 0.6511], ["O", 0.6006, 0.6488, 0.8991], ["O", 0.9771, 0.1166, 0.666], ["Be", 0.5022, 0.4884, 0.1731], ["O", 0.4752, 0.971, 0.2649], ["Be", 0.4579, 0.1148, 0.5507], ["O", 0.0961, 0.877, 0.4044], ["Be", 0.4178, 0.423, 0.9345], ["Ti", 0.5845, 0.8497, 0.5546], ["N", 0.2418, 0.1732, 0.9718], ["O", 0.0681, 0.5475, 0.5317], ["O", 0.2352, 0.4976, 0.7006], ["O", 0.9634, 0.0244, 0.2561], ["Be", 0.7738, 0.463, 0.6554], ["Be", 0.7933, 0.6593, 0.61], ["Be", 0.4025, 0.5388, 0.5858], ["Be", 0.7745, 0.0578, 0.4758]]}, "run_times": ["r²SCAN and HSE06 on the channel's crystal in our DFT code (4 atoms): 11 s on 16 vCPUs (Intel Xeon).", "melt, quench and vibrations of the glass with PET-MAD, 6 runs (145 atoms): 2,854 to 3,184 s each on 4 vCPUs (AMD EPYC).", "r²SCAN relaxation of the glass in our DFT code, 6 runs (145 atoms): 162 to 1,066 s each on 16 vCPUs (Intel Xeon).", "levels of the glass in our DFT code, once with HSE06 and twice with dielectric-dependent PBE0, 6 runs (145 atoms): 240 to 420 s each on 16 vCPUs (Intel Xeon).", "melt and quench of the insulator on the channel with PET-MAD, 10 runs (320 atoms): 1,504 to 1,924 s each on 16 vCPUs (AMD EPYC).", "r²SCAN relaxation of the stack in our DFT code, 10 runs (410 atoms): 298 to 1,055 s each on 16 vCPUs (Intel Xeon)."]}